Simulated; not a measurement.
{"formula": "Sc2Pt9Au", "space_group": "P4/mmm", "property": "electric field gradients and quadrupole couplings", "method": {"name": "r²SCAN", "program": "dft", "known_error": "These runs use's own PAW data, which differ from the ground state's."}, "notes": ["The gradients are for atoms at rest. Vzz is the tensor's principal value of largest size. A coupling is the size of eQVzz/h, for the isotope's tabulated quadrupole moment Q (Stone, IAEA, INDC(NDS)-0833, 2021). A site's number counts its element's sites in the structure's order.", "Spin–orbit coupling is left out, which can move the gradients at and beside Pt and Au. In our tests it moved some heavy elements' by next to nothing, and Bi's in Bi₂Se₃ by over half.", "At Sc, Pt1, Pt2, Pt3 and Pt4, a coarser mesh of k-points may change the gradient by up to a quarter, or by 0.04 × 10²¹ V/m² where it is small."], "caution": "Some of these results are doubtful; see the notes after them.", "structure": {"cell": {"a": 3.964, "c": 12.048}, "sites": [["Sc", "2g", 0, 0, 0.3323], ["Pt", "1c", 0.5, 0.5, 0], ["Pt", "2e", 0, 0.5, 0.5], ["Pt", "2h", 0.5, 0.5, 0.3359], ["Pt", "4i", 0, 0.5, 0.1713], ["Au", "1a", 0, 0, 0]], "relaxed_in": "r²SCAN", "starting_structure": "a calculated one from the Alexandria database"}, "values": {"sites": {"Sc": {"Vzz_1e21_V_per_m2": -0.34, "asymmetry": 0.0, "isotope": "45Sc", "quadrupole_coupling_size_MHz": 1.81, "highest_NQR_line_MHz": 0.387}, "Pt1": {"Vzz_1e21_V_per_m2": 5.34, "asymmetry": 0.0}, "Pt2": {"Vzz_1e21_V_per_m2": 8.19, "asymmetry": 0.89}, "Pt3": {"Vzz_1e21_V_per_m2": -9.39, "asymmetry": 0.0}, "Pt4": {"Vzz_1e21_V_per_m2": 3.13, "asymmetry": 0.19}, "Au": {"Vzz_1e21_V_per_m2": 3.39, "asymmetry": 0.0, "Vzz_axis": "along c", "isotope": "197Au", "quadrupole_coupling_size_MHz": 44.8, "highest_NQR_line_MHz": 22.4}}}, "ground_state": {"method": "r²SCAN", "program": "dft", "energy_above_hull_meV_per_atom": 20, "magnetic_order": "none"}, "notes_on_the_results": {"notes": ["By Löwdin's projections in the DFT code, Au's d orbitals hold 9.67 electrons, and dxy + dx²−y² − (dxz + dyz)/2 − dz² is −0.02, with z along the axis of Vzz. These counts move charge from anions to cations, so they compare only between sites with like neighbours, and to about 0.03 electron. A positive imbalance makes Vzz more positive, but uneven p orbitals, which aren't counted, often outweigh it.", "The gradient at Pt1, Pt2, Pt3 and Pt4 is what is left of large parts that cancel.", "The gradient at Au is less sure than the known error says. Those of linear gold(I) were 11 to 38% too small, and those of square-planar gold(III) up to 1.9 mm/s off, most of all where the measured one is near zero.", "We haven't compared a gradient at Pt1, Pt2, Pt3 and Pt4 with measurement, so the known error doesn't cover it.", "Where the asymmetry is near 1, Vzz's sign and axis say little."]}, "run_times": {"this_property": ["r²SCAN single point with electric field gradients (12 atoms, 972 k-points): 1.9 min on 4 vCPUs (Intel Xeon).", "r²SCAN single point with electric field gradients on a coarser k-mesh as a check (12 atoms, 486 k-points): 56 s on 4 vCPUs (Intel Xeon).", "r²SCAN single point (12 atoms, 486 k-points): 51 s on 4 vCPUs (Intel Xeon).", "Together these used 15 vCPU-minutes."]}}